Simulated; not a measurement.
{"formula": "SrSnVF6", "space_group": "P-31c", "property": "lattice thermal conductivity", "of": {"temperature_K": 300}, "method": {"name": "harmonic phonons by finite displacements in r²SCAN+U", "program": "Our DFT code for the forces and phonopy 4.13 for the interpolation, with our own scripts for the force constants and sums", "known_error": "In our tests of r²SCAN, 11 of 136 crystals with a measured structure had an imaginary mode, and in 7 crystals whose lowest mode was at 20i to 73i cm⁻¹, VASP's lay within 9 cm⁻¹ of it."}, "notes": ["The values leave out spin–orbit coupling.", "The remaining notes are on the crystal's structure and ground state.", "In our tests on five chlorides and bromides, the gap in r²SCAN with a U was up to 1.5 eV too narrow. We have tested no fluoride, whose gap may be several eV too narrow.", "r²SCAN+U can choose the wrong magnetic order, or give one to a crystal that really has none."], "caution": "Some of these results are doubtful; see the notes after them.", "values": {"conductivity_W_per_m_K": null}, "structure": {"cell": {"a": 6.027, "c": 9.13}, "sites": [["Sr", "2c", "1/3", "2/3", 0.25], ["Sn", "2b", 0, 0, 0], ["V", "2d", "2/3", "1/3", 0.25], ["F", "12i", 0.0412, 0.3671, 0.6297]], "relaxed_in": "r²SCAN+U (U = 1 eV on V)", "starting_structure": "a calculated one from the Alexandria database"}, "ground_state": {"method": "r²SCAN+U", "program": "our DFT code", "energy_above_hull_meV_per_atom": 162, "magnetic_order": "ferromagnetic", "kind_of_order_is_decided_in_this_method": false}, "notes_on_the_results": {"notes": ["No conductivity was calculated, since the Boltzmann equation needs every phonon to be real.", "There are imaginary modes at 4 of the 4 wavevectors that were calculated. The lowest calculated mode is 102i cm⁻¹ at Γ. It has 89% of its kinetic energy on F. F moves furthest. So the crystal would distort at 0 K, unless zero-point motion prevents it. Heat can make such a structure stable, which harmonic phonons can't show.", "The remaining notes are on the crystal's structure and ground state.", "The magnetic order is undecided, since the lowest states are too close to rank with confidence."]}, "run_times": {"this_property": ["Our DFT code, r²SCAN+U single point (18 atoms, 96 k-points, spin-polarised): 38 s on 4 vCPUs (Intel Xeon).", "Our DFT code, r²SCAN+U single point, 47 runs (spin-polarised): from 22 s (18 atoms, 96 k-points) to 2.5 min (36 atoms, 48 k-points) on 16 vCPUs, summing to 44 min.", "Our DFT code, PBEsol+U single point, 2 runs (18 atoms, spin-polarised): 14 s (48 k-points) and 36 s (196 k-points) on 4 vCPUs (Intel Xeon).", "Our DFT code, PBEsol+U relaxation (18 atoms, 48 k-points, spin-polarised, 8 steps): 13 s on 16 vCPUs (AMD EPYC).", "Our DFT code, PBEsol+U single point with band energies, 3 runs (18 atoms, 196 k-points, spin-polarised): from 11 s (bands at 12 k-points) to 16 s (bands at 51 k-points) on 16 vCPUs (AMD EPYC), summing to 40 s.", "Our DFT code, PBEsol+U DFPT permittivity and Born charges with their ground state (18 atoms, 75 k-points, further k-points of its own for the field's response, spin-polarised): 33 s on 16 vCPUs (AMD EPYC).", "phonopy, phonon spectrum and thermal properties from given force constants (18 atoms): 5 s on 4 vCPUs (AMD EPYC).", "phonopy, phonon density of states from given force constants (18 atoms): 3 s on 4 vCPUs (AMD EPYC).", "Together these used 12 vCPU-hours."]}}